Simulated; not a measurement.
{"formula": "Sc6InAs2Te3", "space_group": "C2/m", "property": "Bader charges", "method": {"name": "r²SCAN, with Bader's analysis of the density", "program": "our DFT code", "known_error": "In our tests on over 100 crystals, our DFT code's and VASP's mean charges of an element differed by 0.01 e in the median, and by about 0.3 e at most, in perchlorates, where our DFT code's match a calculation with all the electrons."}, "notes": ["Sites are numbered by element in the order of the structure's list, and are given only where an element's atoms differ by 0.05 e or more.", "A Bader charge is not an oxidation state: in a salt it's usually smaller, and in an alloy it also counts how the atoms share the space.", "Our own script averages the atoms' charges, and gives any maximum of the density on a bond between two like atoms of a non-metal or metalloid to those atoms.", "Electrons between the atoms, as in an electride, count as an atom's unless the density has a maximum there.", "The values leave out spin–orbit coupling."], "structure": {"cell": {"a": 17.794, "b": 4, "c": 8.265, "beta": 103.85}, "sites": [["Sc", "4i", 0.1658, 0, 0.1091], ["Sc", "4i", 0.1757, 0, 0.5663], ["Sc", "4i", 0.4913, 0, 0.7488], ["In", "2a", 0, 0, 0], ["As", "4i", 0.3319, 0, 0.662], ["Te", "2c", 0, 0, 0.5], ["Te", "4i", 0.3345, 0, 0.1675]], "relaxed_in": "r²SCAN", "starting_structure": "a calculated one from the Alexandria database"}, "values": {"mean_charges_e": {"Sc": 1.58, "In": -1.66, "As": -1.86, "Te": -1.36}, "charges_of_unlike_sites_e": {"Sc1": 1.58, "Sc2": 1.63, "Sc3": 1.52}, "mean_basin_volumes_Å3": {"Sc": 12.2, "In": 35.9, "As": 32.0, "Te": 37.6}}, "ground_state": {"method": "r²SCAN", "program": "our DFT code", "energy_above_hull_meV_per_atom": 84, "magnetic_order": "none"}, "run_times": {"this_property": ["Our DFT code, r²SCAN single point with Bader charges (12 atoms, 288 k-points): 11 s on 16 vCPUs (AMD EPYC)."]}}